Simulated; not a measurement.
{"formula": "Ba2NiIr3Sn4", "space_group": "P-4m2", "property": "Bader charges", "method": {"name": "r²SCAN, with Bader's analysis of the density", "program": "our DFT code", "known_error": "In our tests on over 100 crystals, our DFT code's and VASP's mean charges of an element differed by 0.01 e in the median, and by about 0.3 e at most, in perchlorates, where our DFT code's match a calculation with all the electrons."}, "notes": ["Sites are numbered by element in the order of the structure's list, and are given only where an element's atoms differ by 0.05 e or more.", "A Bader charge is not an oxidation state: in a salt it's usually smaller, and in an alloy it also counts how the atoms share the space.", "Our own script averages the atoms' charges, and gives any maximum of the density on a bond between two like atoms of a non-metal or metalloid to those atoms.", "Electrons between the atoms, as in an electride, count as an atom's unless the density has a maximum there.", "The values leave out spin–orbit coupling."], "structure": {"cell": {"a": 4.664, "c": 10.668}, "sites": [["Ba", "2g", 0, 0.5, 0.2428], ["Ni", "1a", 0, 0, 0], ["Ir", "1b", 0.5, 0.5, 0], ["Ir", "2g", 0, 0.5, 0.6282], ["Sn", "1c", 0.5, 0.5, 0.5], ["Sn", "1d", 0, 0, 0.5], ["Sn", "2g", 0, 0.5, 0.8827]], "relaxed_in": "r²SCAN", "starting_structure": "a calculated one from the Alexandria database"}, "values": {"mean_charges_e": {"Ba": 1.28, "Ni": -0.29, "Ir": -1.29, "Sn": 0.4}, "charges_of_unlike_sites_e": {"Ir1": -1.15, "Ir2": -1.37, "Sn1": 0.53, "Sn2": 0.53, "Sn3": 0.27}, "mean_basin_volumes_Å3": {"Ba": 24.7, "Ni": 17.2, "Ir": 26.8, "Sn": 21.2}}, "ground_state": {"method": "r²SCAN", "program": "our DFT code", "energy_above_hull_meV_per_atom": 55, "magnetic_order": "none"}, "run_times": {"this_property": ["Our DFT code, r²SCAN single point with Bader charges (10 atoms, 384 k-points): 49 s on 4 vCPUs (AMD EPYC)."]}}